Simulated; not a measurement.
{"formula": "PrCr2B6", "space_group": "Immm", "property": "phonon-limited electrical resistivity", "method": {"name": "An attempt at harmonic phonons and their coupling to each spin's electrons by linear response in PBEsol, without spin–orbit coupling", "program": "our DFT code", "known_error": "It leaves out magnons and disorder of the spins, and in our tests it gave 0.24 to 0.79 times the measured resistivities of seven magnets that are ordered at 300 K, and Fe's current a polarisation of 21%, against 77% measured in a film (arXiv:2412.20531), but no crystal in those tests has 4f moments."}, "notes": ["It's in PBEsol since we don't run r²SCAN's linear response on magnets.", "The remaining notes are on the crystal's structure and ground state.", "Pr is calculated as trivalent, with its 4f electrons held in the core, so their moment and levels are left out. Its PAW file is pslibrary's, regenerated with an added f projector that was set by agreement with VASP.", "r²SCAN puts the magnetic metals Cr, Fe and Co too low in energy beside many of their compounds, so one that has been made can seem unstable, most of all where that element is among its competing phases.", "r²SCAN can give a metal moments that are too large, or that the real one lacks, and can choose the wrong order."], "values": {"resistivity_300K_microohm_cm": null}, "structure": {"cell": {"a": 3.126, "b": 6.643, "c": 8.335}, "sites": [["Pr", "2a", 0, 0, 0], ["Cr", "4j", 0.5, 0, 0.3453], ["B", "4h", 0, 0.1374, 0.5], ["B", "8l", 0, 0.2337, 0.3022]], "relaxed_in": "r²SCAN", "starting_structure": "a calculated one from the Materials Project"}, "ground_state": {"method": "r²SCAN", "program": "our DFT code", "energy_above_hull_meV_per_atom": 27, "magnetic_order_without_4f_moments": "antiferromagnetic"}, "notes_on_the_results": {"notes": ["No value is given. PBEsol loses its moments, so the response would be of another state than the ground state's. Either state may be the real one."]}, "run_times": {"this_property": ["Our DFT code, PBEsol single point (18 atoms, 48 k-points, spin-polarised): 6 s on 4 vCPUs (AMD EPYC).", "Our DFT code, PBEsol single point, 2 runs (18 atoms, 567 k-points): 13 s and 23 s (spin-polarised) on 16 vCPUs (Intel Xeon).", "Our DFT code, PBEsol relaxation (18 atoms, 245 k-points, 7 steps): 41 s on 16 vCPUs (Intel Xeon).", "Together these used 21 vCPU-minutes."]}}